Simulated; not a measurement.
{"formula": "Ru2Rh2Pt", "space_group": "P-3m1", "property": "Mössbauer parameters", "of": {"nucleus": "99Ru"}, "method": {"name": "r²SCAN", "program": "dft", "known_error": "In our tests its isomer shifts missed 11 measured ones by 0.06 mm/s on average, of a range of 1.9."}, "notes": ["The parameters are for atoms at rest. Velocities are for the γ ray of 89.4 keV. The coupling is eQVzz, for the excited level's tabulated quadrupole moment Q of +231 mb (Stone, IAEA, INDC(NDS)-0833, 2021).", "The isomer shift is against Ru metal, from the density at the nucleus by a straight line that is fitted to the measured shifts of 11 sites. Four of those are complex ions, which we calculated in salts of our own choice. We haven't compared this nucleus's calculated couplings with measured ones.", "Spin–orbit coupling is left out, which can move the gradients at and beside Pt. In our tests it moved some heavy elements' by next to nothing, and Bi's in Bi₂Se₃ by over half."], "caution": "Some of these results are doubtful; see the notes after them.", "structure": {"cell": {"a": 2.712, "c": 10.958}, "sites": [["Ru", "2d", "1/3", "2/3", 0.4051], ["Rh", "2d", "1/3", "2/3", 0.7883], ["Pt", "1a", 0, 0, 0]], "relaxed_in": "r²SCAN", "starting_structure": "a calculated one from the Alexandria database"}, "values": {"sites": {"Ru": {"isomer_shift_mm_per_s": 0.03, "quadrupole_coupling_mm_per_s": -0.02}}}, "ground_state": {"method": "r²SCAN", "program": "dft", "energy_above_hull_meV_per_atom": 0, "magnetic_order": "none"}, "notes_on_the_results": {"notes": ["At Ru, a coarser mesh of k-points changes the quadrupole coupling by 0.01 mm/s.", "So its gradient, in 10²¹ V/m², isn't given as a value: Vzz = −0.27 along c and η = 0.", "By Löwdin's projections, Ru's d orbitals hold 7.14 electrons, and dxy + dx²−y² − (dxz + dyz)/2 − dz² is +0.05, with z along the axis of Vzz. These counts move charge from anions to cations, so they compare only between sites with like neighbours, and to about 0.03 electron. A positive imbalance makes Vzz more positive, but uneven p orbitals, which aren't counted, often outweigh it."]}, "run_times": {"this_property": ["r²SCAN single point with electric field gradients (5 atoms, 7,200 k-points): 18 s on 16 vCPUs (AMD EPYC).", "r²SCAN single point with electric field gradients (5 atoms, 3,174 k-points): 21 s on 4 vCPUs (AMD EPYC).", "r²SCAN single point (5 atoms, 1,620 k-points): 16 s on 4 vCPUs (AMD EPYC).", "Together these used 7.3 vCPU-minutes."]}}